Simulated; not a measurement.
{"material": "amorphous SiO₂/largely crystalline HfO₂ with an oxide layer of 75% Na and 25% Mo", "family": "dipole layers between amorphous silica and largely crystalline hafnia", "design": {"dopant": "Na", "codopant": "Mo", "share": 25}, "added_cations_1e14_per_cm2": {"Mo": 1.81, "Na": 5.44}, "method": "Learned potentials made this structure. NEP89 quenched the two films, and PET-MAD relaxed them, and then, with every mass set to 25 u, melted the middle of the stack at 5000 K, held it at 3200 K for 4.5 ps, cooled it to 1400 K in 9 ps and then to 100 K, and relaxed it. r²SCAN at 500 eV (PAW, Γ point, dipole correction) then relaxed it for up to 12 steps, towards 0.12 eV/Å. Atoms tagged 0 stayed where the potentials put them, and those tagged 2 moved as one body. The undoped stacks' and crystalline oxides' values were calculated beforehand in the DFT code, with the same PAW files. A threshold shift is the vacuum step of a blank, which is the same stack with a layer of HfO₂, less this stack's.", "check_against_measurements": "This method missed its check: for six elements, differences between mean shifts were 0.32 V off, where 0.25 was allowed and predicting no change gives 0.44. That supports a large change's direction, and not its size. The other quantities are unchecked. No measured shift was compared for Mo. No measured shift was compared for Na.", "limits": "There is no silicon channel, gate metal or fixed charge, and the layer was put at the interface by hand. The potentials have no explicit long-range electrostatics. PET-MAD's energies favour large dipoles more than r²SCAN's do, so it probably exaggerates differences between layers. The slab's free faces can set its gap. The melt's height is fixed by an assumed volume for each oxide, which the added thickness mostly repeats.", "note": "This is one small glass. Its step scatters from glass to glass by 0.6 to 1.2 V, depending on the layer, so only the mean of many is a prediction. A state's shares are as the DFT code divides it among the atoms, and another division would give other shares.", "zero_of_the_shifts": "The blank only adds HfO₂ to HfO₂, which should shift nothing, yet its vacuum step lies 0.26 ± 0.05 V from that of the stack with no layer, for an unknown cause. So the zero of these shifts is unsure by about that much, and those from the blank were mostly more negative than the measured ones.", "threshold_shift_of_all_cells_V": {"mean": -1.388, "standard_error": 0.07, "cells": 127, "mean_from_the_stack_with_no_layer": -1.122}, "r2SCAN": {"vacuum_step_hafnia_less_silica_eV": 1.353, "slab_gap_eV": 2.527, "highest_filled_state_shares": {"O": 0.96, "Si": 0.0, "Hf": 0.04, "Na": 0.0, "Mo": 0.0}, "lowest_empty_state_shares": {"O": 0.41, "Si": 0.0, "Hf": 0.02, "Na": 0.01, "Mo": 0.56}, "threshold_shift_V": -3.297, "largest_force_left_eV_per_angstrom": 0.055, "dopants": {"Mo": {"effective_coordination_number": 4.3, "oxygen_bond_angstrom": 1.807, "share_of_its_oxygens_on_Si": 0.0, "share_of_its_oxygens_on_Hf": 0.78}, "Na": {"effective_coordination_number": 4.02, "oxygen_bond_angstrom": 2.382, "share_of_its_oxygens_on_Si": 0.46, "share_of_its_oxygens_on_Hf": 0.58}}, "Si_O_Si_bridges": 44, "oxygens_on_one_Si": 8, "O_O_bonds": 0}, "structure_from_the_learned_potentials": {"cell_angstrom": [10.5, 10.5, 29.0], "elements": "O O O O O Si Si O Si Si Si Si O O O O O O Si O O O Si O Si Si O Si Si O O O O O O Si O O O O Si O O O O Si Si Si O O O Si Si Si O O O O O O O Si O O O Si O O Si Si O O Hf Hf O Hf Hf O Hf O O O O O Hf O O O O Hf O O Hf Hf Hf Hf Hf O Hf O O Hf Hf O O O O O O O O Hf O O Hf O Hf O O O O O Hf O O Hf O O O O O Hf O O O O Hf O Hf O O O Hf O Na Mo Na O Na O Na Na Mo O O O O O O Na O", "tags": "11100010101011010011110001001100010111001110101101010011110111000111000021212112221112111112212111112221211122222222222121111112212221112112122211111111111111111", "positions_angstrom": [[7.308, 0.624, 9.929], [1.313, 7.948, 9.805], [9.692, 8.592, 12.728], [3.056, 2.138, 5.411], [9.836, 2.84, 7.704], [6.588, 8.017, 8.66], [9.374, 7.075, 12.222], [6.633, 6.939, 7.456], [2.86, 8.259, 9.476], [5.746, 5.693, 6.968], [5.576, 3.447, 11.469], [9.728, 3.36, 6.149], [9.436, 9.692, 10.444], [5.287, 10.482, 11.56], [7.892, 8.933, 8.506], [2.568, 0.069, 11.328], [4.562, 0.267, 6.578], [6.863, 2.815, 7.644], [6.392, 6.506, 11.606], [1.965, 2.496, 11.781], [6.576, 2.265, 11.941], [6.48, 7.32, 10.153], [1.737, 2.535, 6.244], [1.404, 1.349, 7.321], [3.181, 6.99, 6.824], [0.629, 6.504, 10.004], [0.522, 5.616, 8.653], [4.098, 9.515, 7.445], [9.4, 10.017, 12.02], [3.794, 9.299, 13.383], [2.936, 9.624, 8.596], [5.341, 8.984, 8.334], [10.031, 4.957, 6.274], [0.116, 0.577, 12.242], [1.696, 6.51, 6.423], [1.324, 1.098, 11.281], [3.766, 8.403, 10.794], [2.436, 6.981, 13.2], [3.284, 7.019, 8.458], [5.412, 4.876, 8.33], [3.87, 9.679, 11.825], [0.725, 1.554, 9.798], [6.264, 4.887, 11.316], [1.871, 3.975, 7.013], [4.257, 3.533, 12.394], [6.883, 3.196, 6.049], [1.488, 5.818, 12.728], [2.811, 3.113, 13.054], [3.531, 8.483, 6.322], [1.955, 4.438, 13.376], [0.426, 2.668, 5.289], [5.617, 5.398, 18.871], [5.512, 3.273, 8.444], [0.095, 1.511, 8.276], [9.692, 6.806, 10.645], [7.852, 6.6, 12.367], [1.513, 5.615, 11.061], [10.385, 6.096, 13.066], [6.562, 4.777, 5.919], [5.299, 6.966, 12.665], [7.918, 0.068, 12.4], [8.481, 10.198, 9.262], [9.449, 0.382, 8.178], [4.343, 6.039, 6.244], [8.344, 2.953, 5.441], [6.732, 0.716, 11.474], [5.131, 2.936, 9.969], [5.603, 8.719, 15.447], [0.892, 5.282, 7.114], [4.426, 1.811, 6.202], [4.299, 2.592, 7.625], [5.72, 2.302, 5.354], [7.426, 1.84, 23.281], [4.077, 7.455, 14.281], [2.173, 0.697, 23.701], [0.454, 8.128, 19.42], [3.925, 1.847, 23.281], [3.072, 7.036, 15.962], [2.19, 0.354, 18.27], [2.17, 5.95, 23.709], [0.422, 3.1, 21.702], [9.173, 8.39, 23.65], [5.646, 2.072, 19.422], [9.144, 7.055, 19.567], [3.802, 3.011, 19.48], [5.677, 0.696, 23.704], [7.068, 4.81, 18.361], [3.312, 2.148, 17.628], [0.478, 1.876, 17.864], [7.416, 2.995, 19.533], [7.568, 7.18, 17.465], [0.42, 5.626, 21.894], [3.92, 7.1, 23.278], [2.127, 5.903, 17.391], [9.173, 9.758, 22.172], [1.732, 2.434, 16.123], [9.27, 5.52, 18.171], [5.724, 9.39, 20.076], [9.21, 0.44, 18.341], [9.178, 4.328, 19.922], [9.17, 5.948, 23.711], [0.422, 1.843, 23.281], [5.674, 9.761, 22.176], [7.626, 2.613, 14.75], [5.672, 5.952, 23.708], [9.193, 0.66, 16.199], [8.88, 4.321, 16.509], [2.383, 7.093, 19.105], [7.425, 0.375, 21.883], [5.672, 3.139, 23.656], [9.173, 3.135, 23.664], [2.172, 9.764, 22.172], [2.169, 8.391, 23.644], [0.422, 8.352, 21.691], [7.423, 7.097, 23.28], [0.422, 0.378, 21.886], [9.172, 4.507, 22.189], [7.432, 3.098, 21.702], [5.669, 8.393, 23.65], [5.811, 6.088, 15.302], [3.923, 8.352, 21.692], [2.197, 1.709, 19.833], [0.518, 3.059, 19.584], [2.145, 9.466, 20.046], [2.219, 4.232, 20.095], [7.475, 8.368, 19.479], [4.256, 4.891, 18.117], [7.427, 8.347, 21.694], [3.922, 5.625, 21.895], [10.46, 2.728, 15.142], [3.926, 0.378, 21.888], [5.672, 4.513, 22.186], [2.174, 3.138, 23.656], [2.364, 4.323, 16.211], [9.159, 1.797, 19.833], [5.581, 6.99, 19.199], [0.421, 7.099, 23.278], [7.616, 9.741, 18.07], [3.93, 8.4, 19.564], [9.171, 0.692, 23.702], [0.284, 6.944, 17.558], [7.424, 5.624, 21.894], [2.17, 4.511, 22.185], [3.924, 3.1, 21.699], [4.662, 4.052, 16.043], [6.831, 7.455, 15.841], [5.721, 0.351, 18.112], [5.551, 4.424, 20.174], [2.466, 3.725, 9.782], [8.224, 7.526, 14.842], [0.284, 9.318, 15.839], [8.661, 5.035, 14.353], [8.826, 2.471, 15.969], [3.818, 9.674, 18.062], [2.971, 2.218, 14.352], [0.402, 9.682, 18.131], [1.963, 0.408, 16.221], [9.197, 9.527, 20.036], [7.911, 2.147, 17.695], [3.913, 0.14, 15.221], [0.555, 4.558, 18.19]]}, "structure_after_r2SCAN": {"cell_angstrom": [10.5, 10.5, 29.0], "elements": "O O O O O Si Si O Si Si Si Si O O O O O O Si O O O Si O Si Si O Si Si O O O O O O Si O O O O Si O O O O Si Si Si O O O Si Si Si O O O O O O O Si O O O Si O O Si Si O O Hf Hf O Hf Hf O Hf O O O O O Hf O O O O Hf O O Hf Hf Hf Hf Hf O Hf O O Hf Hf O O O O O O O O Hf O O Hf O Hf O O O O O Hf O O Hf O O O O O Hf O O O O Hf O Hf O O O Hf O Na Mo Na O Na O Na Na Mo O O O O O O Na O", "tags": "11100010101011010011110001001100010111001110101101010011110111000111000021212112221112111112212111112221211122222222222121111112212221112112122211111111111111111", "positions_angstrom": [[7.304, 0.634, 9.917], [1.284, 7.974, 9.741], [9.698, 8.611, 12.699], [3.056, 2.138, 5.411], [9.836, 2.84, 7.704], [6.588, 8.017, 8.66], [9.361, 7.098, 12.209], [6.633, 6.939, 7.456], [2.843, 8.263, 9.474], [5.746, 5.693, 6.968], [5.594, 3.453, 11.438], [9.728, 3.36, 6.149], [9.437, 9.717, 10.44], [5.276, 10.474, 11.507], [7.892, 8.933, 8.506], [2.556, 0.087, 11.286], [4.562, 0.267, 6.578], [6.863, 2.815, 7.644], [6.38, 6.483, 11.564], [1.964, 2.518, 11.76], [6.551, 2.256, 11.94], [6.465, 7.312, 10.123], [1.737, 2.535, 6.244], [1.404, 1.349, 7.321], [3.181, 6.99, 6.824], [0.611, 6.534, 9.993], [0.522, 5.616, 8.653], [4.098, 9.515, 7.445], [9.398, 10.04, 12.018], [3.78, 9.345, 13.361], [2.936, 9.624, 8.596], [5.341, 8.984, 8.334], [10.031, 4.957, 6.274], [0.106, 0.607, 12.232], [1.696, 6.51, 6.423], [1.32, 1.123, 11.278], [3.738, 8.409, 10.789], [2.419, 7.043, 13.18], [3.284, 7.019, 8.458], [5.412, 4.876, 8.33], [3.85, 9.697, 11.812], [0.709, 1.573, 9.792], [6.322, 4.866, 11.236], [1.871, 3.975, 7.013], [4.234, 3.633, 12.266], [6.883, 3.196, 6.049], [1.486, 5.874, 12.716], [2.836, 3.173, 13.002], [3.531, 8.483, 6.322], [1.963, 4.48, 13.308], [0.426, 2.668, 5.289], [5.687, 5.581, 18.694], [5.512, 3.273, 8.444], [0.095, 1.511, 8.276], [9.675, 6.839, 10.618], [7.84, 6.611, 12.295], [1.521, 5.675, 11.037], [10.374, 6.11, 13.023], [6.562, 4.777, 5.919], [5.26, 6.916, 12.586], [7.902, 0.063, 12.382], [8.476, 10.204, 9.263], [9.449, 0.382, 8.178], [4.343, 6.039, 6.244], [8.344, 2.953, 5.441], [6.715, 0.712, 11.465], [5.16, 2.903, 9.95], [5.679, 8.799, 15.254], [0.892, 5.282, 7.114], [4.426, 1.811, 6.202], [4.299, 2.592, 7.625], [5.72, 2.302, 5.354], [7.506, 2.039, 23.104], [4.091, 7.495, 14.274], [2.253, 0.896, 23.523], [0.528, 8.306, 19.274], [4.005, 2.046, 23.103], [3.09, 7.203, 15.912], [2.272, 0.505, 18.131], [2.25, 6.149, 23.531], [0.502, 3.299, 21.524], [9.253, 8.589, 23.472], [5.732, 2.264, 19.26], [9.204, 7.246, 19.394], [3.881, 3.184, 19.339], [5.757, 0.895, 23.526], [7.131, 4.994, 18.166], [3.415, 2.294, 17.477], [0.549, 2.047, 17.699], [7.498, 3.177, 19.365], [7.627, 7.366, 17.306], [0.5, 5.824, 21.716], [4.0, 7.299, 23.101], [2.197, 5.98, 17.356], [9.253, 9.957, 21.994], [1.798, 2.581, 16.018], [9.345, 5.703, 18.011], [5.797, 9.582, 19.89], [9.285, 0.609, 18.17], [9.246, 4.518, 19.738], [9.25, 6.147, 23.534], [0.502, 2.042, 23.104], [5.754, 9.96, 21.998], [7.745, 2.819, 14.555], [5.752, 6.151, 23.53], [9.27, 0.827, 16.017], [8.971, 4.477, 16.347], [2.459, 7.275, 18.982], [7.505, 0.574, 21.706], [5.752, 3.338, 23.478], [9.253, 3.334, 23.486], [2.252, 9.963, 21.994], [2.249, 8.59, 23.467], [0.502, 8.55, 21.514], [7.503, 7.296, 23.103], [0.502, 0.577, 21.708], [9.252, 4.706, 22.011], [7.512, 3.297, 21.525], [5.749, 8.592, 23.473], [5.775, 6.174, 15.241], [4.003, 8.551, 21.514], [2.262, 1.898, 19.675], [0.582, 3.222, 19.429], [2.235, 9.659, 19.864], [2.301, 4.441, 19.872], [7.547, 8.57, 19.325], [4.317, 5.073, 17.961], [7.507, 8.546, 21.516], [4.002, 5.824, 21.718], [10.562, 2.878, 14.964], [4.006, 0.577, 21.71], [5.752, 4.712, 22.008], [2.254, 3.337, 23.478], [2.466, 4.469, 16.072], [9.238, 1.981, 19.656], [5.644, 7.172, 19.005], [0.501, 7.298, 23.1], [7.686, 9.926, 17.89], [4.017, 8.58, 19.4], [9.251, 0.891, 23.524], [0.37, 7.101, 17.435], [7.504, 5.823, 21.717], [2.25, 4.71, 22.007], [4.004, 3.299, 21.521], [4.727, 4.029, 16.008], [6.874, 7.525, 15.7], [5.794, 0.541, 17.956], [5.631, 4.618, 19.995], [2.48, 3.82, 9.894], [8.256, 7.467, 14.68], [0.448, 9.405, 15.753], [8.523, 5.077, 14.213], [8.928, 2.638, 15.801], [3.901, 9.836, 17.867], [3.095, 2.297, 14.28], [0.479, 9.85, 17.978], [2.011, 0.559, 16.086], [9.269, 9.719, 19.856], [7.981, 2.32, 17.512], [3.998, 0.168, 15.257], [0.608, 4.702, 18.01]]}, "run_times": ["melt and quench of 2 cells with the learned potential PET-MAD, 64 runs (161 atoms): 1,928 to 7,036 s each on 4 vCPUs (AMD EPYC, Intel Xeon).", "r²SCAN relaxation, 127 runs (161 atoms): 103 to 718 s each on 16 vCPUs (AMD EPYC, Intel Xeon).", "HSE06 single point, 4 runs (161 atoms): 745 to 790 s each on 16 vCPUs (AMD EPYC, Intel Xeon)."]}